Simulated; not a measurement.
{"material": "amorphous SiO₂/largely crystalline HfO₂ with an oxide layer of 75% Ge and 25% Y", "family": "dipole layers between amorphous silica and largely crystalline hafnia", "design": {"dopant": "Ge", "codopant": "Y", "share": 25}, "added_cations_1e14_per_cm2": {"Ge": 5.44, "Y": 1.81}, "method": "Learned potentials made this structure. NEP89 quenched the two films, and PET-MAD relaxed them, and then, with every mass set to 25 u, melted the middle of the stack at 5000 K, held it at 3200 K for 4.5 ps, cooled it to 1400 K in 9 ps and then to 100 K, and relaxed it. r²SCAN at 500 eV (PAW, Γ point, dipole correction) then relaxed it for up to 12 steps, towards 0.12 eV/Å. Atoms tagged 0 stayed where the potentials put them, and those tagged 2 moved as one body. The undoped stacks' and crystalline oxides' values were calculated beforehand in the DFT code, with the same PAW files. A threshold shift is the vacuum step of a blank, which is the same stack with a layer of HfO₂, less this stack's.", "check_against_measurements": "This method missed its check: for six elements, differences between mean shifts were 0.32 V off, where 0.25 was allowed and predicting no change gives 0.44. That supports a large change's direction, and not its size. The other quantities are unchecked. No measured shift was compared for Ge. Measured with Y alone, in other stacks: −0.14 V for 0.1 nm of its oxide, and −0.22 V for 0.7 nm (Zheng et al., IEEE Transactions on Electron Devices, 2022).", "limits": "There is no silicon channel, gate metal or fixed charge, and the layer was put at the interface by hand. The potentials have no explicit long-range electrostatics. PET-MAD's energies favour large dipoles more than r²SCAN's do, so it probably exaggerates differences between layers. The slab's free faces can set its gap. The melt's height is fixed by an assumed volume for each oxide, which the added thickness mostly repeats.", "note": "This is one small glass. Its step scatters from glass to glass by 0.6 to 1.2 V, depending on the layer, so only the mean of many is a prediction. A state's shares are as the DFT code divides it among the atoms, and another division would give other shares.", "zero_of_the_shifts": "The blank only adds HfO₂ to HfO₂, which should shift nothing, yet its vacuum step lies 0.26 ± 0.05 V from that of the stack with no layer, for an unknown cause. So the zero of these shifts is unsure by about that much, and those from the blank were mostly more negative than the measured ones. This layer's mean shift is negative from the blank and positive from the stack with no layer, so the calculation doesn't show which way it moves a threshold.", "threshold_shift_of_all_cells_V": {"mean": -0.084, "standard_error": 0.071, "cells": 126, "mean_from_the_stack_with_no_layer": 0.177}, "r2SCAN": {"vacuum_step_hafnia_less_silica_eV": -2.383, "slab_gap_eV": 3.599, "highest_filled_state_shares": {"Si": 0.0, "O": 0.95, "Hf": 0.03, "Ge": 0.01, "Y": 0.01}, "lowest_empty_state_shares": {"Si": 0.0, "O": 0.4, "Hf": 0.6, "Ge": 0.0, "Y": 0.0}, "threshold_shift_V": 0.518, "largest_force_left_eV_per_angstrom": 0.075, "dopants": {"Ge": {"effective_coordination_number": 4.11, "oxygen_bond_angstrom": 1.766, "share_of_its_oxygens_on_Si": 0.42, "share_of_its_oxygens_on_Hf": 0.54}, "Y": {"effective_coordination_number": 5.58, "oxygen_bond_angstrom": 2.261, "share_of_its_oxygens_on_Si": 0.27, "share_of_its_oxygens_on_Hf": 0.82}}, "Si_O_Si_bridges": 41, "oxygens_on_one_Si": 14, "O_O_bonds": 0}, "structure_from_the_learned_potentials": {"cell_angstrom": [10.5, 10.5, 29.0], "elements": "Si O O O O Si O Si O O O O O O O O Si O O O O Si Si O Si Si Si Si O O O O O O O O O Si O O O Si Si O O O Si O Si Si Si Si O O Si O O O O O O O Si Si O O Si Si O Si O O O O O O O Hf O O O O O O Hf Hf Hf Hf Hf Hf Hf O O Hf Hf Hf Hf Hf Hf Hf Hf Hf Hf O O O O O Hf O O O Hf O O Hf O O O O O O O O O O O O O Hf O O Hf O O O O O Hf O O O O O O O Ge Ge Ge O O Ge O O O Y O O O Ge O O O O Ge O Y", "tags": "00000110011001011111111110001000100000011011111001110100100101001111111022111212111212111222212111111221221221112122111222122212221122221112211211111111111111111111111", "positions_angstrom": [[9.438, 1.567, 7.251], [3.667, 6.087, 7.41], [10.252, 8.343, 5.63], [7.912, 2.169, 7.404], [0.241, 3.894, 8.532], [9.802, 7.65, 15.111], [5.619, 0.055, 13.168], [0.986, 3.529, 7.159], [6.335, 0.138, 7.165], [7.07, 5.59, 11.198], [6.297, 0.356, 10.741], [3.45, 8.221, 8.934], [4.907, 9.695, 5.273], [1.792, 2.214, 10.256], [9.073, 8.654, 8.13], [2.846, 3.936, 11.94], [2.773, 2.381, 11.542], [6.699, 3.009, 11.144], [0.887, 5.522, 10.661], [4.646, 8.121, 14.202], [3.108, 6.661, 12.434], [6.276, 6.806, 10.527], [9.682, 0.796, 12.512], [3.552, 5.536, 15.714], [10.199, 4.956, 9.662], [6.342, 1.71, 7.52], [2.511, 9.424, 8.343], [1.383, 8.343, 5.834], [9.097, 7.491, 13.647], [2.467, 2.821, 7.281], [5.47, 8.047, 7.214], [5.261, 2.635, 6.704], [10.051, 2.055, 13.453], [9.355, 0.16, 6.47], [1.267, 4.969, 6.484], [10.402, 2.577, 6.395], [9.43, 6.233, 8.87], [3.481, 10.419, 5.685], [10.253, 1.352, 8.645], [1.724, 10.243, 9.474], [5.27, 6.348, 9.349], [2.72, 5.62, 6.164], [6.867, 10.424, 12.18], [9.107, 4.129, 10.562], [5.756, 2.044, 8.96], [5.416, 7.538, 11.679], [2.448, 1.183, 14.311], [7.583, 8.795, 5.885], [6.082, 9.27, 6.35], [5.743, 1.867, 10.529], [4.6, 7.03, 12.981], [8.908, 7.684, 9.422], [2.229, 6.995, 5.4], [10.311, 0.779, 11.054], [9.071, 9.065, 6.541], [2.196, 9.582, 5.115], [1.174, 0.904, 15.301], [1.453, 8.596, 7.44], [3.56, 4.339, 5.497], [7.328, 7.751, 9.752], [3.37, 10.364, 7.326], [9.604, 8.05, 10.896], [4.518, 7.212, 8.223], [3.714, 2.834, 6.184], [9.973, 9.774, 13.011], [2.194, 1.389, 12.712], [9.112, 8.525, 12.396], [7.76, 4.167, 11.489], [3.218, 10.235, 14.596], [0.786, 1.027, 9.823], [4.264, 1.948, 11.139], [3.457, 1.497, 5.254], [0.265, 9.779, 21.858], [3.769, 2.005, 22.067], [5.701, 5.669, 19.994], [5.804, 10.347, 15.966], [0.24, 9.932, 17.911], [7.268, 0.532, 23.447], [4.771, 2.005, 17.471], [7.264, 9.778, 21.86], [3.444, 9.495, 17.618], [3.843, 4.204, 18.377], [2.218, 3.28, 20.295], [5.516, 6.939, 23.878], [3.672, 5.34, 19.874], [3.767, 0.531, 23.446], [7.075, 4.131, 19.675], [6.985, 10.153, 19.646], [3.747, 9.304, 19.471], [2.016, 8.37, 22.343], [9.017, 3.123, 22.363], [9.015, 4.497, 23.832], [2.018, 1.682, 23.882], [8.551, 4.966, 16.999], [5.517, 8.369, 22.343], [0.493, 0.154, 19.813], [1.522, 5.874, 15.488], [6.538, 1.681, 16.665], [6.092, 7.033, 18.546], [3.517, 3.397, 16.459], [3.749, 2.047, 19.217], [7.266, 5.789, 23.457], [3.766, 5.79, 23.457], [1.802, 8.479, 20.034], [9.016, 6.938, 23.878], [5.515, 9.744, 23.81], [7.777, 5.84, 18.708], [2.014, 4.497, 23.832], [5.518, 3.121, 22.364], [1.657, 7.225, 17.212], [10.147, 4.4, 17.999], [0.898, 7.9, 14.876], [0.266, 5.788, 23.456], [9.789, 6.174, 15.819], [3.764, 4.529, 21.878], [0.267, 0.532, 23.446], [7.508, 0.813, 18.16], [5.433, 3.066, 20.249], [9.246, 3.552, 15.668], [0.265, 4.53, 21.876], [5.516, 4.497, 23.831], [7.267, 4.531, 21.877], [2.347, 2.158, 17.679], [0.267, 2.007, 22.067], [9.019, 9.742, 23.811], [2.015, 6.938, 23.876], [9.941, 7.39, 18.81], [3.767, 7.253, 22.061], [0.265, 7.252, 22.059], [9.017, 8.368, 22.343], [8.911, 3.498, 20.331], [5.076, 0.423, 19.616], [2.018, 3.121, 22.363], [9.017, 1.681, 23.885], [7.266, 7.252, 22.06], [7.268, 2.007, 22.068], [7.362, 3.465, 17.762], [1.521, 4.036, 16.15], [0.325, 3.903, 19.769], [5.519, 1.682, 23.885], [2.018, 9.744, 23.811], [1.569, 5.722, 19.699], [9.073, 9.692, 19.829], [3.762, 9.778, 21.858], [5.529, 3.771, 15.756], [1.064, 5.358, 13.621], [4.954, 9.821, 14.592], [8.627, 2.836, 14.188], [1.904, 5.388, 12.12], [8.072, 0.98, 12.428], [0.092, 1.939, 19.143], [9.231, 8.83, 18.04], [6.322, 6.304, 16.563], [5.684, 8.522, 20.116], [2.462, 0.485, 19.834], [0.357, 2.329, 16.856], [9.194, 8.693, 16.211], [8.114, 4.077, 13.072], [7.428, 8.612, 18.276], [5.308, 5.449, 15.382], [7.568, 8.979, 12.23], [3.982, 7.116, 18.899], [5.407, 5.775, 13.667], [7.509, 1.761, 14.919], [1.186, 7.217, 18.876], [3.403, 2.354, 14.778], [1.814, 9.402, 16.27]]}, "structure_after_r2SCAN": {"cell_angstrom": [10.5, 10.5, 29.0], "elements": "Si O O O O Si O Si O O O O O O O O Si O O O O Si Si O Si Si Si Si O O O O O O O O O Si O O O Si Si O O O Si O Si Si Si Si O O Si O O O O O O O Si Si O O Si Si O Si O O O O O O O Hf O O O O O O Hf Hf Hf Hf Hf Hf Hf O O Hf Hf Hf Hf Hf Hf Hf Hf Hf Hf O O O O O Hf O O O Hf O O Hf O O O O O O O O O O O O O Hf O O Hf O O O O O Hf O O O O O O O Ge Ge Ge O O Ge O O O Y O O O Ge O O O O Ge O Y", "tags": "00000110011001011111111110001000100000011011111001110100100101001111111022111212111212111222212111111221221221112122111222122212221122221112211211111111111111111111111", "positions_angstrom": [[9.438, 1.567, 7.251], [3.667, 6.087, 7.41], [10.252, 8.343, 5.63], [7.912, 2.169, 7.404], [0.241, 3.894, 8.532], [9.766, 7.464, 15.037], [5.599, -0.08, 13.111], [0.986, 3.529, 7.159], [6.335, 0.138, 7.165], [7.048, 5.511, 11.158], [6.31, 0.276, 10.704], [3.45, 8.221, 8.934], [4.907, 9.695, 5.273], [1.789, 2.191, 10.24], [9.073, 8.654, 8.13], [2.834, 3.822, 11.989], [2.783, 2.286, 11.52], [6.747, 2.914, 11.107], [0.917, 5.49, 10.62], [4.689, 7.924, 14.194], [3.119, 6.543, 12.398], [6.282, 6.75, 10.501], [9.686, 0.686, 12.494], [3.54, 5.357, 15.603], [10.2, 4.954, 9.645], [6.342, 1.71, 7.52], [2.511, 9.424, 8.343], [1.383, 8.343, 5.834], [9.102, 7.338, 13.555], [2.467, 2.821, 7.281], [5.47, 8.047, 7.214], [5.261, 2.635, 6.704], [10.04, 1.934, 13.457], [9.355, 0.16, 6.47], [1.267, 4.969, 6.484], [10.402, 2.577, 6.395], [9.43, 6.233, 8.87], [3.481, 10.419, 5.685], [10.253, 1.352, 8.645], [1.724, 10.228, 9.478], [5.273, 6.319, 9.323], [2.72, 5.62, 6.164], [6.866, 10.321, 12.141], [9.126, 4.116, 10.554], [5.724, 2.001, 8.954], [5.419, 7.468, 11.66], [2.449, 0.954, 14.207], [7.583, 8.795, 5.885], [6.082, 9.27, 6.35], [5.757, 1.792, 10.514], [4.616, 6.886, 12.931], [8.905, 7.674, 9.403], [2.229, 6.995, 5.4], [10.305, 0.716, 11.04], [9.071, 9.065, 6.541], [2.196, 9.582, 5.115], [1.17, 0.678, 15.185], [1.453, 8.596, 7.44], [3.56, 4.339, 5.497], [7.331, 7.714, 9.754], [3.37, 10.364, 7.326], [9.625, 8.022, 10.858], [4.518, 7.212, 8.223], [3.714, 2.834, 6.184], [9.979, 9.668, 12.998], [2.189, 1.22, 12.624], [9.118, 8.433, 12.361], [7.766, 4.106, 11.452], [3.213, 10.006, 14.486], [0.781, 1.004, 9.816], [4.287, 1.88, 11.143], [3.457, 1.497, 5.254], [0.206, 9.473, 21.736], [3.711, 1.699, 21.944], [5.624, 5.376, 19.907], [5.801, 10.139, 15.895], [0.212, 9.647, 17.822], [7.21, 0.227, 23.325], [4.748, 1.792, 17.363], [7.205, 9.473, 21.738], [3.459, 9.256, 17.513], [3.794, 3.954, 18.267], [2.17, 2.997, 20.175], [5.457, 6.634, 23.756], [3.602, 5.055, 19.775], [3.709, 0.225, 23.324], [7.019, 3.856, 19.567], [6.927, 9.871, 19.532], [3.693, 9.013, 19.363], [1.958, 8.064, 22.221], [8.958, 2.817, 22.24], [8.956, 4.191, 23.71], [1.959, 1.377, 23.76], [8.516, 4.785, 16.923], [5.458, 8.064, 22.22], [0.43, -0.093, 19.697], [1.507, 5.686, 15.418], [6.522, 1.463, 16.593], [6.026, 6.754, 18.469], [3.499, 3.193, 16.341], [3.694, 1.76, 19.08], [7.207, 5.483, 23.335], [3.707, 5.484, 23.335], [1.742, 8.185, 19.93], [8.957, 6.632, 23.756], [5.456, 9.438, 23.688], [7.716, 5.58, 18.665], [1.956, 4.191, 23.709], [5.459, 2.816, 22.241], [1.658, 7.001, 17.133], [10.11, 4.188, 17.905], [0.86, 7.728, 14.836], [0.207, 5.483, 23.334], [9.746, 5.991, 15.744], [3.706, 4.224, 21.756], [0.209, 0.227, 23.324], [7.485, 0.558, 18.082], [5.377, 2.774, 20.131], [9.2, 3.395, 15.596], [0.207, 4.225, 21.754], [5.457, 4.192, 23.709], [7.208, 4.225, 21.754], [2.314, 1.911, 17.538], [0.208, 1.702, 21.945], [8.961, 9.436, 23.689], [1.956, 6.633, 23.754], [9.873, 7.104, 18.644], [3.708, 6.947, 21.939], [0.207, 6.946, 21.937], [8.958, 8.062, 22.221], [8.857, 3.187, 20.213], [5.022, 0.137, 19.493], [1.96, 2.816, 22.241], [8.959, 1.376, 23.762], [7.207, 6.946, 21.938], [7.21, 1.701, 21.946], [7.331, 3.234, 17.658], [1.506, 3.835, 16.033], [0.264, 3.611, 19.643], [5.461, 1.376, 23.763], [1.959, 9.438, 23.689], [1.503, 5.448, 19.593], [9.027, 9.395, 19.729], [3.703, 9.472, 21.736], [5.492, 3.571, 15.642], [1.032, 5.261, 13.546], [4.957, 9.635, 14.512], [8.575, 2.699, 14.113], [1.908, 5.291, 12.07], [8.074, 0.873, 12.41], [0.051, 1.676, 18.974], [9.168, 8.582, 17.937], [6.314, 6.061, 16.481], [5.626, 8.235, 20.02], [2.395, 0.193, 19.707], [0.331, 2.125, 16.686], [9.1, 8.492, 16.117], [8.105, 3.985, 13.039], [7.358, 8.335, 18.177], [5.296, 5.25, 15.271], [7.572, 8.883, 12.218], [3.924, 6.84, 18.81], [5.419, 5.604, 13.567], [7.481, 1.604, 14.856], [1.115, 6.942, 18.769], [3.414, 2.108, 14.694], [1.81, 9.209, 16.19]]}, "run_times": ["melt and quench of 2 cells with the learned potential PET-MAD, 64 runs (167 atoms): 2,322 to 6,673 s each on 4 vCPUs (AMD EPYC, Intel Xeon).", "r²SCAN relaxation, 127 runs (167 atoms): 107 to 737 s each on 16 vCPUs (AMD EPYC, Intel Xeon).", "HSE06 single point, 4 runs (167 atoms): 471 to 529 s each on 16 vCPUs (AMD EPYC)."]}